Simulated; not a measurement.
{"molecule": "ZrMeF3", "what": "How trifluoro(methyl)zirconium ionises, takes up an electron and breaks into ions, in the gas", "formula": "CH3F3Zr", "ligands": {"Me": "methyl"}, "about": "Each species is calculated as one molecule in vacuum, in its lowest form found. Molecules are chosen to fill series, and some have never been made.", "series": ["The ions of MMeF3, in the gas", "The ions of ZrF3X, in the gas", "The ions of ZrMe₄₋ₙFₙ, in the gas", "The ions of ZrMeFₙ, in the gas", "Ions by the loss of Me from MMeF3, in the gas", "Ions by the loss of X from ZrF3X, in the gas", "Ions by the loss of Me from ZrMeFₙ, in the gas", "Ions by the loss of F from MMeF3, in the gas", "Ions by the loss of F from ZrF3X, in the gas", "Ions by the loss of F from ZrMeFₙ, in the gas"], "method": {"program": "PySCF 2.15.1, with density fitting. Our own code converges most of its orbitals, by direct minimisation, moves the atoms, and does some of its sums in a faster order.", "structures": "Relaxed in ωB97X-D3(BJ) and def2-TZVP (def2-SVP on C and H past 12 atoms), with core potentials beyond Kr, and with diffuse s and p functions for an anion. Differences of its forces gave the harmonic vibrations. Hirshfeld's charges and spins rest on spherical, spin-restricted Hartree–Fock atoms in their ground configurations, with fractional fillings.", "search": "A neutral's shapes, conformers and spins were searched with the learned potential OrbMol-v2, and then with DFT. Each ion was relaxed in its likely spins, first in def2-SVP, from the neutral's structure, from forms that the potential proposed and, with up to 8 atoms, from stretched and bent ones. It's the lowest form that any start reached, even if its bonds changed. Other isomers weren't searched for, and may lie lower.", "energies": "Differences of single points on those structures, with all electrons and scalar relativity (X2C), in x2c-TZVPPall with diffuse s, p and d functions (on H, x2c-TZVPall with a diffuse s). Each electronic state is the lowest found in ωB97X-D3(BJ), and the other methods start from it. Open shells are unrestricted, and so is a singlet where that was found to lower it. The main method is ωB97M-V, whose VV10 term is added after convergence, and B2GP-PLYP is a double hybrid. Each species has the spin that is lowest in ωB97M-V, unless all three other functionals put another lower. PBE0, and r²SCAN more so, tend to spread a hole or an extra electron too widely, which makes such ions too stable. An anion counts only if it holds its electron, in ωB97M-V and at its own structure, since the energy of one that doesn't depends on the basis.", "CCSD(T)": "On BHandHLYP's determinant of the same state, in x2c-QZVPPall with diffuse s to f functions (on H, x2c-TZVPPall with diffuse s and p). The empty orbitals are cut to the natural ones with fillings over about 10⁻⁴, and MP2 adds the rest. The valence is correlated, with the outer core of groups 1 to 12 and the filled d shell of groups 13 and 14. It isn't extrapolated to a complete basis.", "shared_terms": "Every method's value includes the same spin–orbit shift, from two-component X2C with Boettger's screening, in a split-valence basis, with 30% exact and 70% non-collinear Slater exchange, whose spin part is scaled where a transition metal's spin would otherwise change. In tests that scaling itself lowered a state by up to 0.14 eV (2% of an ionisation energy), and which states had it isn't recorded. The shift can also miss much of a degenerate level's lowering, which matters most in small radicals of heavy metals. Adiabatic values and thresholds are for 0 K, with the same unscaled zero-point energies. Vertical ones have none. An affinity is positive where the anion lies below the neutral.", "neutrals_whose_search_was_refined_in_PBE0-D3(BJ)_in_dft": ["ZrF3", "CH3"]}, "checks_against_measurements": ["On 24 measured vertical ionisation energies of transition metals' compounds (d⁰ and d¹⁰ halides and oxides, metallocenes and two carbonyls), ωB97M-V is off by a mean of 0.22 eV (2.3%), which passes the limit of 5% that was set beforehand, as do its trends. It had no case like this one, so this counts as unchecked.", "On 23 measured adiabatic ionisation energies of transition metals' compounds (small oxides, carbonyls, Cp compounds and three monofluorides), ωB97M-V is off by a mean of 0.22 eV (2.9%), which passes the limit of 5% that was set beforehand, as do its trends. It had no case like this one, so this counts as unchecked.", "On 36 measured adiabatic electron affinities of transition metals' compounds (mostly oxides and carbonyls, with only two halides), ωB97M-V is off by a mean of 0.20 eV (9.8%), which passes the limit of 12% that was set beforehand, as do its trends. It had no case like this one, so this counts as unchecked.", "On 14 measured vertical detachment energies (two thirds of them of metal halides' closed-shell anions), ωB97M-V is off by a mean of 0.13 eV (2.7%), but that is too few to judge. It gave no value for 1 more. Its mean signed error is -2.0%, and its largest is 0.22 eV. Its differences between related molecules are 17% off, and 5 of the 5 that are clearly not zero have the right sign. The other methods' mean errors are PBE0-D3(BJ) 11.1% on 14, r²SCAN-D4 15.0% on 14, B2GP-PLYP-D3(BJ) 5.4% on 14, CCSD(T) 1.2% on 14.", "On 16 measured thresholds of dissociative ionisation (of halomethanes, three hydrides and three carbonyls), ωB97M-V is off by a mean of 0.25 eV (2.1%), which passes the limit of 3% that was set beforehand, as do its trends. It had no case like this one, so this counts as unchecked.", "Vertical affinities and the other thresholds have no check of their own."], "check_of_the_search": "120 of these molecules, of up to 25 atoms, were drawn at random and calculated again from other starts, with twice the search. Of 63 main-group ones, 59 kept their ionisation energies and adiabatic affinity within 0.05 eV (about 0.5% of an ionisation energy), and in 1 a value changed by over 0.2 eV or only one search found the ion. Of 57 with a transition metal, 54 kept their ionisation energies and adiabatic affinity within 0.05 eV (about 0.5% of an ionisation energy), and in none a value changed by over 0.2 eV or only one search found the ion.", "check_in_a_second_code": "Psi4 1.11 repeated ωB97M-V's single points for 56 small molecules drawn at random, from its own first guess and with no search for the electronic state. Of 99 adiabatic ionisation energies and affinities, 88 agree within 0.02 eV (about 0.2% of an ionisation energy, or 1% of an affinity), and 9 differ by over 0.1 eV. In 8 of those Psi4's total energies are the higher, as they would be if it stopped in a higher state. The median difference is 0.3 meV. ", "ionisation": {"vertical_ionisation_energy": {"eV": {"ωB97M-V": 10.75, "PBE0-D3(BJ)": 10.64, "r²SCAN-D4": 10.45, "B2GP-PLYP-D3(BJ)": 10.66, "CCSD(T)": 10.74}, "agreement": "They agree on its sign, and span 0.30 eV (3% of ωB97M-V's).", "of_which_eV": {"spin–orbit": 0.0}}, "adiabatic_ionisation_energy": {"eV": {"ωB97M-V": 9.76, "PBE0-D3(BJ)": 9.67, "r²SCAN-D4": 9.53, "B2GP-PLYP-D3(BJ)": 9.7, "CCSD(T)": 9.77}, "agreement": "They agree on its sign, and span 0.24 eV (2% of ωB97M-V's).", "of_which_eV": {"zero-point": -0.05, "spin–orbit": 0.0}}, "the_ion's_relaxation_from_the_neutral's_structure_in_ωB97M-V_eV": -0.94, "the_orbital_that_is_emptied_in_ωB97M-V": {"percent_on": {"C 2p": 69, "Zr 4d": 15, "H 1s": 4}, "rms_radius_Å": 1.4, "without_that_electron_it_is_a": "doublet"}}, "attachment": {"adiabatic_electron_affinity": {"eV": {"ωB97M-V": 0.34, "PBE0-D3(BJ)": 0.34, "r²SCAN-D4": 0.37, "B2GP-PLYP-D3(BJ)": 0.33, "CCSD(T)": 0.35}, "agreement": "They agree on its sign, and span 0.04 eV (12% of ωB97M-V's).", "of_which_eV": {"zero-point": 0.05, "spin–orbit": 0.0}}, "anion's_vertical_detachment_energy": {"eV": {"ωB97M-V": 1.38, "PBE0-D3(BJ)": 1.43, "r²SCAN-D4": 1.39, "B2GP-PLYP-D3(BJ)": 1.37, "CCSD(T)": 1.39}, "agreement": "They agree on its sign, and span 0.06 eV (4% of ωB97M-V's).", "of_which_eV": {"spin–orbit": 0.0}}, "the_extra_electron's_orbital_in_the_relaxed_anion_in_ωB97M-V": {"percent_on": {"Zr 4d": 63, "Zr 5s": 26, "F 2p": 4, "beyond the free atoms' filled and partly filled shells": 5}, "rms_radius_Å": 1.8, "without_that_electron_it_is_a": "singlet"}, "notes": ["At the neutral's structure, ZrMeF3⁻ isn't bound in these calculations, so no vertical affinity is given."]}, "breaking": {"a_threshold_is": "The least energy that an electron has to bring, for two parts at rest in their lowest forms. An ion can appear later than that, since no barrier or rate of breaking is calculated, and attachment happens only at the molecule's resonances, which aren't calculated either. A negative threshold means that the step gives out energy. To break a bond into neutrals or an ion pair, an electron usually has to excite the molecule first, which can take several eV more than the energy given. Only the breaks that are listed were calculated, and another, such as one within a ligand or the loss of H2 or HX, may need less.", "breaks": [{"parts": [{"species": "ZrF3", "name": "zirconium trifluoride", "spins": {"ZrF3": "doublet", "ZrF3⁺": "singlet", "ZrF3⁻": "singlet"}, "in_ωB97M-V_eV": {"adiabatic ionisation energy": 7.88, "adiabatic electron affinity": 1.01}}, {"species": "CH3", "name": "methyl radical", "spins": {"CH3": "doublet", "CH3⁺": "singlet", "CH3⁻": "singlet"}, "in_ωB97M-V_eV": {"adiabatic ionisation energy": 9.74, "adiabatic electron affinity": 0.05}}], "thresholds": [{"bond dissociation energy at 0 K": "ZrMeF3 → ZrF3 + CH3", "eV": {"ωB97M-V": 3.17, "PBE0-D3(BJ)": 3.09, "r²SCAN-D4": 2.97, "B2GP-PLYP-D3(BJ)": 3.12, "CCSD(T)": 3.15}, "agreement": "They agree on its sign, and span 0.20 eV (6% of ωB97M-V's).", "of_which_eV": {"zero-point": -0.15, "spin–orbit": 0.0}}, {"dissociative ionisation": "e⁻ + ZrMeF3 → ZrF3⁺ + CH3 + 2 e⁻", "eV": {"ωB97M-V": 11.06, "PBE0-D3(BJ)": 11.0, "r²SCAN-D4": 10.82, "B2GP-PLYP-D3(BJ)": 11.06, "CCSD(T)": 11.08}, "agreement": "They agree on its sign, and span 0.26 eV (2% of ωB97M-V's).", "of_which_eV": {"zero-point": -0.12, "spin–orbit": 0.0}, "dissociation_energy_of_ZrMeF3⁺_into_these_in_ωB97M-V_eV": 1.29}, {"dissociative ionisation": "e⁻ + ZrMeF3 → ZrF3 + CH3⁺ + 2 e⁻", "eV": {"ωB97M-V": 12.91, "PBE0-D3(BJ)": 13.08, "r²SCAN-D4": 13.12, "B2GP-PLYP-D3(BJ)": 12.89, "CCSD(T)": 12.96}, "agreement": "They agree on its sign, and span 0.23 eV (2% of ωB97M-V's).", "of_which_eV": {"zero-point": -0.1, "spin–orbit": 0.0}, "dissociation_energy_of_ZrMeF3⁺_into_these_in_ωB97M-V_eV": 3.15}, {"dissociative attachment": "e⁻ + ZrMeF3 → ZrF3⁻ + CH3", "eV": {"ωB97M-V": 2.16, "PBE0-D3(BJ)": 2.19, "r²SCAN-D4": 2.14, "B2GP-PLYP-D3(BJ)": 2.1, "CCSD(T)": 2.03}, "agreement": "They agree on its sign, and span 0.16 eV (7% of ωB97M-V's).", "of_which_eV": {"zero-point": -0.16, "spin–orbit": 0.0}, "dissociation_energy_of_ZrMeF3⁻_into_these_in_ωB97M-V_eV": 2.51}, {"dissociative attachment": "e⁻ + ZrMeF3 → ZrF3 + CH3⁻", "eV": {"ωB97M-V": 3.12, "PBE0-D3(BJ)": 3.16, "r²SCAN-D4": 3.1, "B2GP-PLYP-D3(BJ)": 3.17, "CCSD(T)": 3.09}, "agreement": "They agree on its sign, and span 0.08 eV (3% of ωB97M-V's).", "of_which_eV": {"zero-point": -0.18, "spin–orbit": 0.0}, "dissociation_energy_of_ZrMeF3⁻_into_these_in_ωB97M-V_eV": 3.46}, {"ion pair": "e⁻ + ZrMeF3 → ZrF3⁺ + CH3⁻ + e⁻", "eV": {"ωB97M-V": 11.0, "PBE0-D3(BJ)": 11.08, "r²SCAN-D4": 10.95, "B2GP-PLYP-D3(BJ)": 11.1, "CCSD(T)": 11.03}, "agreement": "They agree on its sign, and span 0.15 eV (1% of ωB97M-V's).", "of_which_eV": {"zero-point": -0.15, "spin–orbit": 0.0}}]}, {"parts": [{"species": "ZrMeF2", "name": "difluoro(methyl)zirconium", "spins": {"ZrMeF2": "doublet", "ZrMeF2⁺": "singlet", "ZrMeF2⁻": "singlet"}, "in_ωB97M-V_eV": {"adiabatic ionisation energy": 7.25, "adiabatic electron affinity": 0.8}}, {"species": "F", "name": "fluorine atom", "spins": {"F": "doublet", "F⁺": "triplet", "F⁻": "singlet"}, "in_ωB97M-V_eV": {"adiabatic ionisation energy": 17.43, "adiabatic electron affinity": 3.34}}], "thresholds": [{"bond dissociation energy at 0 K": "ZrMeF3 → ZrMeF2 + F", "eV": {"ωB97M-V": 6.86, "PBE0-D3(BJ)": 6.71, "r²SCAN-D4": 6.84, "B2GP-PLYP-D3(BJ)": 6.86, "CCSD(T)": 6.9}, "agreement": "They agree on its sign, and span 0.19 eV (3% of ωB97M-V's).", "of_which_eV": {"zero-point": -0.09, "spin–orbit": 0.0}}, {"dissociative ionisation": "e⁻ + ZrMeF3 → ZrMeF2⁺ + F + 2 e⁻", "eV": {"ωB97M-V": 14.11, "PBE0-D3(BJ)": 13.96, "r²SCAN-D4": 14.04, "B2GP-PLYP-D3(BJ)": 14.15, "CCSD(T)": 14.21}, "agreement": "They agree on its sign, and span 0.25 eV (2% of ωB97M-V's).", "of_which_eV": {"zero-point": -0.06, "spin–orbit": 0.0}, "dissociation_energy_of_ZrMeF3⁺_into_these_in_ωB97M-V_eV": 4.34}, {"dissociative ionisation": "e⁻ + ZrMeF3 → ZrMeF2 + F⁺ + 2 e⁻", "eV": {"ωB97M-V": 24.29, "PBE0-D3(BJ)": 24.14, "r²SCAN-D4": 24.36, "B2GP-PLYP-D3(BJ)": 24.22, "CCSD(T)": 24.22}, "agreement": "They agree on its sign, and span 0.22 eV (1% of ωB97M-V's).", "of_which_eV": {"zero-point": -0.09, "spin–orbit": 0.0}, "dissociation_energy_of_ZrMeF3⁺_into_these_in_ωB97M-V_eV": 14.52}, {"dissociative attachment": "e⁻ + ZrMeF3 → ZrMeF2⁻ + F", "eV": {"ωB97M-V": 6.06, "PBE0-D3(BJ)": 6.02, "r²SCAN-D4": 6.2, "B2GP-PLYP-D3(BJ)": 6.03, "CCSD(T)": 5.95}, "agreement": "They agree on its sign, and span 0.25 eV (4% of ωB97M-V's).", "of_which_eV": {"zero-point": -0.12, "spin–orbit": 0.0}, "dissociation_energy_of_ZrMeF3⁻_into_these_in_ωB97M-V_eV": 6.4}, {"dissociative attachment": "e⁻ + ZrMeF3 → ZrMeF2 + F⁻", "eV": {"ωB97M-V": 3.52, "PBE0-D3(BJ)": 3.49, "r²SCAN-D4": 3.55, "B2GP-PLYP-D3(BJ)": 3.5, "CCSD(T)": 3.55}, "agreement": "They agree on its sign, and span 0.06 eV (2% of ωB97M-V's).", "of_which_eV": {"zero-point": -0.09, "spin–orbit": 0.0}, "dissociation_energy_of_ZrMeF3⁻_into_these_in_ωB97M-V_eV": 3.86}, {"ion pair": "e⁻ + ZrMeF3 → ZrMeF2⁺ + F⁻ + e⁻", "eV": {"ωB97M-V": 10.77, "PBE0-D3(BJ)": 10.74, "r²SCAN-D4": 10.76, "B2GP-PLYP-D3(BJ)": 10.79, "CCSD(T)": 10.87}, "agreement": "They agree on its sign, and span 0.13 eV (1% of ωB97M-V's).", "of_which_eV": {"zero-point": -0.06, "spin–orbit": 0.0}}]}], "notes": ["In ωB97M-V the lowest dissociative ionisation here is e⁻ + ZrMeF3 → ZrF3⁺ + CH3 + 2 e⁻, at 11.06 eV. It's the lowest in the other methods too.", "In ωB97M-V the lowest dissociative attachment here is e⁻ + ZrMeF3 → ZrF3⁻ + CH3, at 2.16 eV. It's the lowest in the other methods too."]}, "structures": [{"species": "ZrMeF3", "spin": "singlet", "starts_relaxed": {"by the learned potential": 16, "by DFT": 5}, "in_ωB97X-D3(BJ)": {"parts": [{"part": "Zr", "count": 1, "Hirshfeld_charge_e": 0.97}, {"part": "Me", "count": 1, "distances_Å": {"Zr–C": 2.202}, "Hirshfeld_charge_e": -0.15}, {"part": "F", "count": 3, "distances_Å": {"Zr–F": 1.905}, "Hirshfeld_charge_e": -0.27}], "angles_degrees": {"C–Zr–F": [107], "F–Zr–F": [112]}, "zero_point_energy_eV": 1.103, "harmonic_wavenumbers_cm⁻¹": "65 137 143 163 164 165 516 521 538 660 679 680 1212 1434 1434 3035 3119 3121", "atoms_Å": "Zr 0.000 0.000 0.000; C 1.107 -1.388 -1.304; H 2.132 -1.041 -1.473; H 0.619 -1.486 -2.281; H 1.160 -2.386 -0.855; F -1.689 -0.809 0.345; F -0.170 1.641 -0.953; F 1.033 0.199 1.588"}}, {"species": "ZrMeF3⁺", "spin": "doublet", "⟨S²⟩_in_ωB97M-V": 0.75, "starts_relaxed": {"by the learned potential": 20, "by DFT": 8}, "in_ωB97X-D3(BJ)": {"parts": [{"part": "Zr", "count": 1, "Hirshfeld_charge_e": 1.21, "Hirshfeld_spin": 0.21}, {"part": "Me", "count": 1, "distances_Å": {"Zr–C": 2.523}, "Hirshfeld_charge_e": 0.38, "Hirshfeld_spin": 0.79}, {"part": "F", "count": 3, "distances_Å": {"Zr–F": 1.856}, "Hirshfeld_charge_e": -0.2, "Hirshfeld_spin": 0.0}], "angles_degrees": {"C–Zr–F": [104, 105], "F–Zr–F": [114]}, "zero_point_energy_eV": 1.055, "harmonic_wavenumbers_cm⁻¹": "51 69 82 124 171 177 270 277 292 732 747 748 1034 1388 1391 3040 3211 3216", "atoms_Å": "Zr 0.000 0.000 0.000; C 1.261 -1.582 -1.508; H 2.261 -1.198 -1.299; H 0.762 -1.276 -2.430; H 0.934 -2.497 -1.011; F -1.575 -0.881 0.436; F -0.258 1.513 -1.045; F 1.127 0.273 1.450"}}, {"species": "ZrMeF3⁻", "spin": "doublet", "⟨S²⟩_in_ωB97M-V": 0.75, "starts_relaxed": {"by the learned potential": 20, "by DFT": 8}, "in_ωB97X-D3(BJ)": {"parts": [{"part": "Zr", "count": 1, "Hirshfeld_charge_e": 0.45, "Hirshfeld_spin": 0.88}, {"part": "Me", "count": 1, "distances_Å": {"Zr–C": 2.291}, "Hirshfeld_charge_e": -0.36, "Hirshfeld_spin": 0.05}, {"part": "F", "count": 3, "distances_Å": {"Zr–F": 1.991}, "Hirshfeld_charge_e": -0.36, "Hirshfeld_spin": 0.02}], "angles_degrees": {"C–Zr–F": [93, 134], "F–Zr–F": [99, 149]}, "zero_point_energy_eV": 1.052, "harmonic_wavenumbers_cm⁻¹": "96 115 120 136 157 174 400 495 510 524 539 559 1141 1442 1447 2958 3057 3097", "atoms_Å": "Zr 0.000 0.000 0.000; C 0.572 -1.939 -1.078; H -0.281 -2.514 -1.459; H 1.166 -1.623 -1.955; H 1.206 -2.611 -0.487; F -1.381 0.477 -1.352; F -1.039 0.398 1.652; F 1.837 0.269 0.721"}}], "run_times": ["search over shapes, conformers and spins, with the learned potential OrbMol-v2, 2 runs (7 to 8 atoms): 13 to 15 s each on 4 vCPUs (AMD EPYC).", "ωB97X-D3(BJ) relaxations of a neutral species, with its vibrations, and its single points in four functionals and with spin–orbit coupling, and its ions at that structure, its Hartree–Fock orbitals and its dipole in small fields, in PySCF, 5 runs (1 to 8 atoms): 14 to 710 s each on 4 vCPUs (AMD EPYC, Intel Xeon).", "CCSD(T) in a quadruple-zeta basis, in PySCF, 17 runs (4 to 8 atoms): 46 to 1,982 s each on 16 vCPUs (AMD EPYC, Intel Xeon).", "search over the ions' shapes, conformers and spins, with the learned potential OrbMol-v2, 4 runs (4 to 8 atoms): 17 to 37 s each on 4 vCPUs (AMD EPYC, Intel Xeon).", "ωB97X-D3(BJ) relaxations of a cation, with its vibrations, and its single points in four functionals and with spin–orbit coupling, in PySCF, 5 runs (1 to 8 atoms): 10 to 925 s each on 4 vCPUs (AMD EPYC, Intel Xeon).", "ωB97X-D3(BJ) relaxations of an anion, with its vibrations, and its single points in four functionals and with spin–orbit coupling, in PySCF, 5 runs (1 to 8 atoms): 13 to 842 s each on 4 vCPUs (AMD EPYC).", "CCSD(T) in a quadruple-zeta basis, in PySCF, 6 runs (1 to 4 atoms): 7 to 14 s each on 4 vCPUs (AMD EPYC)."]}